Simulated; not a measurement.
{"formula": "C8H18O4S4", "space_group": "C2/c", "property": "orbital make-up of the electronic states", "method": {"name": "r²SCAN+rVV10, with Löwdin's projections of the states", "program": "our DFT code", "known_error": "In our tests on 61 crystals, our DFT code and VASP agreed within 0.05 eV on a centre and 1 point on a share nine times in ten, but another choice of orbitals often changes a share by 10 to 60% of itself, and typically moves a centre by 0.1 eV, or by 0.3 for an early metal's d and 0.7 for a metal's p."}, "notes": ["Our DFT code projects the states on free atoms' orbitals, made orthogonal by Löwdin's method, and our own script averages over energy, so counts and shares are approximate.", "A shell's centre is the mean energy of the middle 80% of its filled states, over all its element's atoms, and its marks are the means around their 10% and 90% points. Its count includes its share of the bonds, so a formally empty shell has one too.", "Energies are from the valence-band top, and states are counted down to −12 eV. A shell may have gaps between its marks, so its centre is a mean and needn't be a level. Weight in a distant band can pull a mark far out, and the centre too.", "The shares of the highest filled and the lowest empty state are means over any states that are degenerate with them. Those within 0.3 eV can differ, since a flatter band nearby can outweigh that state.", "The rest of the states lies in shells that aren't named, such as most elements' outer s, or in no orbital, as between the atoms.", "The remaining notes are on the crystal's structure and ground state.", "In a crystal of molecules, the gap in r²SCAN+rVV10 was typically 35 to 45% narrower than by G₀W₀ in our tests."], "caution": "Some of these results are doubtful; see the notes after them.", "values": {"filled_shells": {"C 2p": {"electrons_per_atom": 3.2, "centre_eV": -4.0, "lower_mark_eV": -8.2, "upper_mark_eV": -2.0}, "H 1s": {"electrons_per_atom": 0.8, "centre_eV": -5.05, "lower_mark_eV": -11.7, "upper_mark_eV": -2.3}, "O 2p": {"electrons_per_atom": 4.8, "centre_eV": -3.12, "lower_mark_eV": -6.5, "upper_mark_eV": -1.3}, "S 3p": {"electrons_per_atom": 2.9, "centre_eV": -3.55, "lower_mark_eV": -8.3, "upper_mark_eV": -0.2}}, "shares_within_0.3_eV_of_the_valence_band_top_percent": {"S 3p": 63, "O 2p": 22, "C 2p": 9, "H 1s": 3, "the rest": 4}, "shares_within_0.3_eV_of_the_conduction_band_bottom_percent": {"S 3p": 60, "O 2p": 10, "C 2p": 5, "H 1s": 3, "the rest": 23}, "shares_of_the_highest_filled_state_percent": {"S 3p": 61, "O 2p": 26, "C 2p": 7, "H 1s": 2, "the rest": 4}, "shares_of_the_lowest_empty_state_percent": {"S 3p": 55, "O 2p": 9, "C 2p": 4, "H 1s": 4, "the rest": 28}}, "structure": {"cell": {"a": 12.172, "b": 5.571, "c": 19.795, "beta": 99.08}, "sites": [["C", "8f", 0.0904, 0.144, 0.0631], ["C", "8f", 0.1459, 0.332, 0.1127], ["C", "8f", 0.2046, 0.4766, 0.5759], ["C", "8f", 0.2244, 0.2211, 0.1718], ["H", "8f", 0.0369, 0.2261, 0.02], ["H", "8f", 0.043, 0.0149, 0.0884], ["H", "8f", 0.1561, 0.0453, 0.0434], ["H", "8f", 0.1501, 0.4056, 0.5313], ["H", "8f", 0.1847, 0.0735, 0.195], ["H", "8f", 0.2042, 0.3511, 0.8486], ["H", "8f", 0.2359, 0.3301, 0.6102], ["H", "8f", 0.2244, 0.064, 0.9413], ["H", "8f", 0.2552, 0.3529, 0.2108], ["O", "8f", 0.0502, 0.4374, 0.9072], ["O", "8f", 0.0876, 0.3277, 0.6959], ["S", "8f", 0.0368, 0.494, 0.1482], ["S", "8f", 0.0444, 0.228, 0.2971]], "relaxed_in": "r²SCAN+rVV10", "starting_structure": "a measured one from the Crystallography Open Database"}, "ground_state": {"method": "r²SCAN+rVV10", "program": "our DFT code", "energy_above_hull_meV_per_atom": 127, "magnetic_order": "none"}, "notes_on_the_results": {"notes": ["What a shell has below the lowest energy that is counted, as in the 2s bands of N, O and F, is left out, so its count can be short. That limit may run through a band here, so the marks and centres of H 1s may depend on it."]}, "run_times": {"this_property": ["Our DFT code, r²SCAN+rVV10 single point with density of states (68 atoms, 75 k-points, 363-point k-mesh for the density of states): 2.0 min on 16 vCPUs (AMD EPYC)."]}}